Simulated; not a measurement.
{"formula": "C9H21P", "space_group": "P-1", "property": "band gap", "method": {"name": "HSE06, without phonons or spin–orbit coupling, but for the values that name the coupling", "program": "dft", "known_error": "In our tests on crystals of molecules or rare-gas atoms, HSE06's gap was 2 to 4.6 eV narrower than our G₀W₀'s and 3.8 narrower than one measured band gap, though 0.3 above one edge of absorption."}, "notes": ["HSE06's band edges were sought on its k-mesh, at points where the ground state's bands lie at or near their edges, and where its own levels pointed to a narrower gap. So a place that symmetry doesn't fix is usually taken from those bands, and is only rough.", "Coordinates of k are in the reciprocal axes of the conventional cell."], "structure": {"cell": {"a": 5.468, "b": 7.825, "c": 11.693, "alpha": 95.89, "beta": 94.71, "gamma": 93.36}, "sites": [["C", "2i", 0.0079, 0.0949, 0.2414], ["C", "2i", 0.0288, 0.5384, 0.7519], ["C", "2i", 0.2216, 0.3258, 0.4367], ["C", "2i", 0.2255, 0.3823, 0.9109], ["C", "2i", 0.2385, 0.5419, 0.8469], ["C", "2i", 0.2491, 0.1015, 0.1844], ["C", "2i", 0.2559, 0.1855, 0.517], ["C", "2i", 0.2821, 0.9336, 0.1106], ["C", "2i", 0.4727, 0.2291, 0.6078], ["H", "2i", -0.0003, -0.0153, 0.2921], ["H", "2i", 0.0269, 0.4191, 0.6936], ["H", "2i", 0.0557, 0.3728, 0.9535], ["H", "2i", 0.0864, 0.1637, 0.559], ["H", "2i", 0.1484, 0.9298, 0.8245], ["H", "2i", 0.1494, 0.4636, 0.2112], ["H", "2i", 0.1392, 0.9101, 0.0386], ["H", "2i", 0.2057, 0.4498, 0.4879], ["H", "2i", 0.2356, 0.6579, 0.9078], ["H", "2i", 0.228, 0.2658, 0.8509], ["H", "2i", 0.2549, 0.2079, 0.1305], ["H", "2i", 0.2826, 0.0634, 0.4665], ["H", "2i", 0.2698, 0.8238, 0.161], ["H", "2i", 0.3798, 0.3826, 0.9764], ["H", "2i", 0.3843, 0.3419, 0.389], ["H", "2i", 0.4041, 0.129, 0.2505], ["H", "2i", 0.4146, 0.5532, 0.8088], ["H", "2i", 0.3564, 0.7546, 0.4335], ["H", "2i", 0.4604, 0.9352, 0.0749], ["H", "2i", 0.4501, 0.3495, 0.661], ["H", "2i", 0.4913, 0.1272, 0.6645], ["P", "2i", 0.0636, 0.7163, 0.6607]], "relaxed_in": "r²SCAN+rVV10", "starting_structure": "a measured one from the Crystallography Open Database"}, "values": {"band_gap_eV": 5.62, "gap_type": "indirect", "valence_top_at": "zone-boundary point k = (0.5, 0, 0)", "conduction_bottom_at": "near k = (0.17, 0.46, −0.28)", "least_direct_gap_eV": 5.84, "least_direct_gap_at": "near k = (−0.35, 0.51, 0.23)", "band_gap_with_spin_orbit_eV": 5.62}, "ground_state": {"method": "r²SCAN+rVV10", "program": "dft", "energy_above_hull_meV_per_atom": 45, "band_gap_eV": 4.73, "magnetic_order": "none"}, "notes_on_the_results": {"notes": ["Spin–orbit coupling doesn't change the gap in r²SCAN on this structure, and so is taken not to change HSE06's.", "The remaining notes are on the crystal's structure and ground state.", "Its volume ends 7% smaller than in the measured structure from which it began. The calculation leaves out thermal and zero-point expansion."]}, "run_times": {"this_property": ["HSE06 single point with band energies (62 atoms, 12 k-points, bands at 9 k-points): 20 s on 16 vCPUs (AMD EPYC).", "r²SCAN single point, 2 runs (62 atoms): 4 s (20 k-points) and 12 s (80 k-points) on 16 vCPUs (AMD EPYC).", "r²SCAN single point with band energies, 3 runs (62 atoms, 20 k-points): from 8 s (bands at 15 k-points) to 16 s (bands at 107 k-points) on 16 vCPUs (AMD EPYC), summing to 38 s.", "r²SCAN+SOC single point with band energies (62 atoms, 20 k-points, with a search for the band edges over many further k-points): 21 s on 16 vCPUs (AMD EPYC).", "Together these used 25 vCPU-minutes.", "Of these, the runs added for a study of the band edges with spin–orbit coupling (methods run: r²SCAN, r²SCAN+SOC) used 20 vCPU-minutes.", "A calculation may also rest on runs that weren't added for it."]}}